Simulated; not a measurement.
{"formula": "HfCu4Sn", "space_group": "F-43m", "property": "relaxed structure and formation energy", "method": {"name": "r²SCAN", "program": "dft", "known_error": "On alloys and other crystals with few anions or none in our tests, it missed measured formation enthalpies by 0.05 eV per atom and volumes by 1.5% on average. Its competing phases and elements may have used any of our builds. Put on one zero, their energies agreed within 0.13 meV per atom in nine of ten, but about one magnetic run in fifty ended in another state."}, "notes": ["A learned potential took the relaxation's first steps, and DFT finished it. No distortion of lower symmetry was looked for, except any that an order of spins or orbitals brings, so the crystal may be unstable against one.", "The values with spin–orbit coupling rest on a further run, with no atom moved. All the others leave it out.", "The hull is built from a list of measured and predicted phases of these elements, in the same method. Most of those were relaxed by a learned potential and then loosely by DFT, which in a few left the potential's cell as it was.", "In our tests the cohesive energies of 22 transition metals missed by 0.4 eV per atom on average, and a compound carries its elements' errors in proportion.", "The states at the Fermi level are averaged over about 0.1 eV.", "The formation energy is relative to hcp Hf, fcc Cu and grey Sn.", "Our list of phases has no other structure of this formula, so none was compared.", "r²SCAN puts grey tin, the reference for Sn, about 0.1 eV per atom too far below white tin, the metal (against the real difference in Mehl et al., arXiv:2010.07168). So a metal's formation energy can be about 0.1 eV too high for each Sn atom, as our fit to measured intermetallics also finds, with a wide scatter. That changes its energy above the hull only where elemental Sn is a competing phase."], "structure": {"cell": {"a": 7.048}, "sites": [["Hf", "4a", 0, 0, 0], ["Cu", "16e", 0.6258, 0.6258, 0.6258], ["Sn", "4c", 0.25, 0.25, 0.25]], "relaxed_in": "r²SCAN", "before_relaxation": {"source": "a calculated one from the Alexandria database", "space_group": "F-43m", "cell": {"a": 7.123}, "sites": [["Hf", "4a", 0, 0, 0], ["Cu", "16e", 0.626, 0.626, 0.626], ["Sn", "4c", 0.25, 0.25, 0.25]]}}, "values": {"formation_energy_eV_per_atom": -0.034, "energy_above_hull_meV_per_atom": 114, "cohesive_energy_eV_per_atom": 4.23, "band_gap_eV": 0.0, "states_at_fermi_level_per_eV_per_atom": 0.72, "unenhanced_sommerfeld_coefficient_mJ_per_K2_per_mol_of_atoms": 1.69, "density_g_per_cm3": 10.46, "volume_Å3_per_atom": 14.58, "magnetic_order": "none", "formation_energy_with_spin_orbit_eV_per_atom": -0.032, "band_gap_with_spin_orbit_eV": 0.0, "states_at_fermi_level_with_spin_orbit_per_eV_per_atom": 0.73, "dimensions_of_bonding": 3, "is_polar": false, "nearest_neighbours_Å": {"Cu–Cu": 2.48, "Cu–Sn": 2.92, "Hf–Cu": 2.92}, "neighbours": {"Hf": "12 Cu at 2.92 Å and 4 Sn at 3.05 Å", "Cu": "6 Cu (3 at 2.48 and 3 at 2.51 Å), 3 Hf at 2.92 Å and 3 Sn at 2.92 Å [icosahedron]", "Sn": "12 Cu at 2.92 Å and 4 Hf at 3.05 Å"}, "lowest_mixture_of_other_formulas": [{"formula": "Cu2HfSn", "space_group": "P6_3/mmc", "share_of_atoms": 0.667, "formation_energy_eV_per_atom": -0.222, "structure_is_from": "Alexandria"}, {"formula": "Cu", "share_of_atoms": 0.333}], "energy_above_that_mixture_meV_per_atom": 114}, "notes_on_the_results": {"notes": ["No lower state came from starting with parallel or opposed spins."]}, "run_times": {"relaxation_and_ground_state": ["The learned potential PET-MAD, first guess at the structure, which DFT may not use (6 atoms): 12 s on 4 vCPUs (AMD EPYC).", "r²SCAN single point, 10 runs: from 7 s (6 atoms, 7×7×7 k-mesh, light settings) to 82 s (12 atoms, 256 k-points, spin-polarised, light settings) on 4 vCPUs (Intel Xeon), summing to 4.3 min.", "r²SCAN relaxation (6 atoms, 432 k-points, 5 steps): 15 s on 4 vCPUs (Intel Xeon).", "r²SCAN single point with band energies (6 atoms, 8×8×8 k-mesh, bands at 96 k-points): 27 s on 4 vCPUs (Intel Xeon).", "r²SCAN single point with density of states (6 atoms, 6×6×6 k-mesh, 12×12×12 k-mesh for the density of states): 19 s on 4 vCPUs (Intel Xeon).", "r²SCAN+SOC single point with density of states (6 atoms, 6×6×6 k-mesh, 12×12×12 k-mesh for the density of states): 21 s on 16 vCPUs (Intel Xeon).", "Together these used 28 vCPU-minutes."]}}